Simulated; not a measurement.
{"formula": "RbNbO3", "space_group": "P4mm", "property": "lattice thermal conductivity", "of": {"temperature_K": 300}, "method": {"name": "the phonons' Boltzmann equation by relaxation times, with three-phonon and isotope scattering, and wave-like tunnelling between branches, on forces from r²SCAN", "program": "The DFT code and phono3py 4.13, with our own scripts for the force constants", "known_error": "In our tests near 300 K, some in PBEsol, crystals that were too anharmonic for this method or had imaginary modes came out at 0.3 to 4 times the measured value."}, "notes": ["An element's sites are numbered in the order in which the structure lists them.", "Wavevectors q are in the reciprocal axes of the conventional cell.", "The remaining notes are on the crystal's structure and ground state.", "The measured crystal that matches it was made under high pressure, and may be only metastable at normal pressure.", "A real form can lie above another if it is made at high pressure or temperature. DFT can also misrank two forms, as r²SCAN puts rutile above anatase, and hcp Co above bcc.", "The gap in r²SCAN is typically 20 to 30% too narrow, by our tests."], "caution": "Some of these results are doubtful; see the notes after them.", "structure": {"cell": {"a": 3.837, "c": 5.506}, "sites": [["Rb", "1a", 0, 0, 0], ["Nb", "1b", 0.5, 0.5, 0.5083], ["O", "1b", 0.5, 0.5, 0.1854], ["O", "2c", 0.5, 0, 0.5974]], "relaxed_in": "r²SCAN", "starting_structure": "a measured one from the Crystallography Open Database"}, "values": {"conductivity_W_per_m_K": null}, "ground_state": {"method": "r²SCAN", "program": "dft", "energy_above_hull_meV_per_atom": 19, "magnetic_order": "none"}, "notes_on_the_results": {"notes": ["The conductivity isn't settled, since the fitted force constants give imaginary phonons, among them one of 17i cm⁻¹ at q = (1/12, 0, 1/6) (in the Brillouin zone of P4mm), with 40% of its kinetic energy on Nb, 38% on Rb and 22% on O (15% on O2), so the crystal may be unstable at 0 K in this method, though the error from the fit or the k-points can be as large in a soft mode.", "With the imaginary modes simply left out, phono3py gives 5.3 W/(m K) at 300 K, as a mean over directions, with principal values from 2.9 to 6.5. That is by relaxation times and tunnelling, and without four-phonon scattering. It may be far off, and counts as no value. In our test in DFT, five real crystals with modes of up to 110i cm⁻¹ came out at 0.3 to 1.9 times their measured conductivities.", "A separate calculation of its harmonic spectrum, by frozen waves, found no imaginary mode at its own wavevectors.", "The remaining notes are on the crystal's structure and ground state.", "The crystal's relaxation moved far from the starting structure.", "Its volume ends 17% larger and its cell's c ends 28% longer than in the measured structure from which it began, which is beyond the usual error.", "The crystal lies 19 meV per atom above another structure of this formula, a measured one (COD 1530739) in space group P-1."]}, "run_times": {"this_property": ["Drawing of randomly displaced supercells: 1 s on 4 vCPUs (AMD EPYC).", "r²SCAN single point, 142 runs: from 6 s (20 atoms, 8 k-points) to 28 s (30 atoms, 18 k-points) on 4 vCPUs (Intel Xeon), summing to 33 min.", "r²SCAN DFPT permittivity and Born charges with their ground state (5 atoms, 100 k-points, further k-points of its own for the field's response): 26 s on 4 vCPUs (Intel Xeon).", "phono3py, harmonic phonons, after a fit of force constants to given forces (5 atoms, 2,475 q-points): 11 s on 16 vCPUs (AMD EPYC).", "phono3py, phonon Boltzmann transport by relaxation times with three-phonon scattering, after a fit of force constants to given forces (5 atoms, 2,475 q-points): 94 s on 16 vCPUs (AMD EPYC).", "Together these used 2.7 vCPU-hours."]}}